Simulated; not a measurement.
{"formula": "MgGeTeO6", "space_group": "P-31c", "property": "infrared spectrum", "method": {"name": "r²SCAN, from the harmonic vibrations at Γ and the Born charges", "program": "dft", "known_error": "In our tests of r²SCAN on 200 measured infrared and Raman lines of 41 crystals, half of the frequencies were within 1.6% and nine in ten within 7%, soft ones worst, but no intensity was compared with a measurement."}, "notes": ["By symmetry, the optical modes are 3A1g + 8Eg, seen in Raman spectra alone; 5A2u + 9Eu, seen in infrared spectra alone; and 4A1u + 5A2g, seen in neither.", "Only a few kinds of bond are examined in naming a mode's motion, so it may also stretch others.", "The lines are at their harmonic, transverse frequencies. Stability away from Γ wasn't calculated. Intensities are areas, averaged over directions and for a mole of the formula as it's written. A relative one has the largest as 100, and is null where symmetry forbids the line. Brackets give the direction of the field that is absorbed. Only the main shares of the kinetic energy are given.", "The values leave out spin–orbit coupling.", "The remaining notes are on the crystal's structure and ground state.", "The gap in r²SCAN is typically 20 to 30% too narrow, by our tests."], "structure": {"cell": {"a": 4.969, "c": 9.096}, "sites": [["Mg", "2b", 0, 0, 0], ["Ge", "2c", "1/3", "2/3", 0.25], ["Te", "2d", "2/3", "1/3", 0.25], ["O", "12i", 0.0045, 0.359, 0.1354]], "relaxed_in": "r²SCAN", "starting_structure": "a calculated one from the Alexandria database"}, "values": {"infrared_active_lines": 14, "strongest_line_cm-1": 543, "its_intensity_km_per_mol": 2112, "total_intensity_km_per_mol": 5749, "highest_polar_longitudinal_frequency_cm-1": 766, "lines": [{"frequency_cm-1": 83, "symmetry": "Eg", "relative_intensity": null, "raman_active": true, "kinetic_energy": "Te 45%, O 29%, Ge 26%"}, {"frequency_cm-1": 138, "symmetry": "A2g", "relative_intensity": null, "raman_active": false, "kinetic_energy": "Te 72%, O 22%"}, {"frequency_cm-1": 159, "symmetry": "A2g", "relative_intensity": null, "raman_active": false, "kinetic_energy": "Ge 78%"}, {"frequency_cm-1": 171, "symmetry": "A2u (∥ c)", "relative_intensity": 0, "raman_active": false, "kinetic_energy": "Ge 56%, Te 39%"}, {"frequency_cm-1": 232, "symmetry": "Eu (⊥ c)", "relative_intensity": 0, "raman_active": false, "kinetic_energy": "Mg 84%"}, {"frequency_cm-1": 252, "symmetry": "A2u (∥ c)", "relative_intensity": 20, "raman_active": false, "kinetic_energy": "Mg 71%, O 29%"}, {"frequency_cm-1": 254, "symmetry": "Eu (⊥ c)", "relative_intensity": 15, "raman_active": false, "kinetic_energy": "Mg 92%"}, {"frequency_cm-1": 260, "symmetry": "Eu (⊥ c)", "relative_intensity": 0, "raman_active": false, "kinetic_energy": "O 86%"}, {"frequency_cm-1": 303, "symmetry": "Eg", "relative_intensity": null, "raman_active": true, "kinetic_energy": "O 88%"}, {"frequency_cm-1": 328, "symmetry": "A1u", "relative_intensity": null, "raman_active": false, "kinetic_energy": "Mg 88%"}, {"frequency_cm-1": 328, "symmetry": "A2u (∥ c)", "relative_intensity": 1, "raman_active": false, "kinetic_energy": "O 71%, Mg 21%"}, {"frequency_cm-1": 346, "symmetry": "A2g", "relative_intensity": null, "raman_active": false, "kinetic_energy": "O 98%"}, {"frequency_cm-1": 347, "symmetry": "Eu (⊥ c)", "relative_intensity": 72, "raman_active": false, "kinetic_energy": "O 77%, Ge 21%"}, {"frequency_cm-1": 365, "symmetry": "Eg", "relative_intensity": null, "raman_active": true, "kinetic_energy": "Ge 58%, O 34%"}, {"frequency_cm-1": 369, "symmetry": "Eu (⊥ c)", "relative_intensity": 0, "raman_active": false, "kinetic_energy": "Ge 43%, Te 38%"}, {"frequency_cm-1": 374, "symmetry": "Eg", "relative_intensity": null, "raman_active": true, "kinetic_energy": "O 66%, Te 30%"}, {"frequency_cm-1": 403, "symmetry": "A1u", "relative_intensity": null, "raman_active": false, "kinetic_energy": "O 91%"}, {"frequency_cm-1": 422, "symmetry": "A1g", "relative_intensity": null, "raman_active": true, "kinetic_energy": "O 100%"}, {"frequency_cm-1": 484, "symmetry": "Eu (⊥ c)", "relative_intensity": 16, "raman_active": false, "kinetic_energy": "O 96%", "motion": "stretches Ge–O"}, {"frequency_cm-1": 486, "symmetry": "Eg", "relative_intensity": null, "raman_active": true, "kinetic_energy": "O 97%", "motion": "stretches Ge–O"}, {"frequency_cm-1": 543, "symmetry": "Eu (⊥ c)", "relative_intensity": 100, "raman_active": false, "kinetic_energy": "O 89%", "motion": "stretches Ge–O"}, {"frequency_cm-1": 562, "symmetry": "Eg", "relative_intensity": null, "raman_active": true, "kinetic_energy": "O 91%", "motion": "stretches Ge–O"}, {"frequency_cm-1": 563, "symmetry": "A2u (∥ c)", "relative_intensity": 21, "raman_active": false, "kinetic_energy": "O 80%", "motion": "stretches Ge–O"}, {"frequency_cm-1": 582, "symmetry": "A2g", "relative_intensity": null, "raman_active": false, "kinetic_energy": "O 93%", "motion": "stretches Ge–O"}, {"frequency_cm-1": 613, "symmetry": "Eg", "relative_intensity": null, "raman_active": true, "kinetic_energy": "O 99%", "motion": "stretches Te–O"}, {"frequency_cm-1": 628, "symmetry": "Eu (⊥ c)", "relative_intensity": 0, "raman_active": false, "kinetic_energy": "O 99%", "motion": "stretches Te–O"}, {"frequency_cm-1": 652, "symmetry": "A1g", "relative_intensity": null, "raman_active": true, "kinetic_energy": "O 100%", "motion": "stretches Ge–O"}, {"frequency_cm-1": 658, "symmetry": "A2u (∥ c)", "relative_intensity": 19, "raman_active": false, "kinetic_energy": "O 86%", "motion": "stretches Te–O"}, {"frequency_cm-1": 661, "symmetry": "A1u", "relative_intensity": null, "raman_active": false, "kinetic_energy": "O 99%", "motion": "stretches Ge–O"}, {"frequency_cm-1": 706, "symmetry": "Eg", "relative_intensity": null, "raman_active": true, "kinetic_energy": "O 95%", "motion": "stretches Te–O"}, {"frequency_cm-1": 712, "symmetry": "A1g", "relative_intensity": null, "raman_active": true, "kinetic_energy": "O 100%", "motion": "stretches Te–O"}, {"frequency_cm-1": 713, "symmetry": "A1u", "relative_intensity": null, "raman_active": false, "kinetic_energy": "O 98%", "motion": "stretches Te–O"}, {"frequency_cm-1": 716, "symmetry": "Eu (⊥ c)", "relative_intensity": 8, "raman_active": false, "kinetic_energy": "O 96%", "motion": "stretches Te–O"}, {"frequency_cm-1": 751, "symmetry": "A2g", "relative_intensity": null, "raman_active": false, "kinetic_energy": "O 78%", "motion": "stretches Te–O"}]}, "ground_state": {"method": "r²SCAN", "program": "dft", "energy_above_hull_meV_per_atom": 0, "magnetic_order": "none"}, "notes_on_the_results": {"notes": ["The Born charges, as means over directions and each element's atoms, are 2.42 for Mg, 3.75 for Ge, 4.74 for Te and −1.82 for O. A line's dipole needn't follow from the mean Born charges, since their principal values run from 2.45 to 4.40 for Ge, from 3.53 to 5.35 for Te and from −2.39 to −1.18 for O."]}, "run_times": {"this_property": ["r²SCAN DFPT Γ-point phonons, permittivity and Born charges with their ground state (18 atoms, 75 k-points, further k-points of its own for the field's response): 29 s on 16 vCPUs (AMD EPYC)."]}}